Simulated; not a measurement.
{"formula": "Sr3Cu3Si", "space_group": "C2/m", "property": "orbital make-up of the electronic states", "method": {"name": "r²SCAN, with Löwdin's projections of the states", "program": "our DFT code", "known_error": "In our tests on 61 crystals, our DFT code and VASP agreed within 0.05 eV on a centre and 1 point on a share nine times in ten, but another choice of orbitals often changes a share by 10 to 60% of itself, and typically moves a centre by 0.1 eV, or by 0.3 for an early metal's d and 0.7 for a metal's p."}, "notes": ["Our DFT code projects the states on free atoms' orbitals, made orthogonal by Löwdin's method, and our own script averages over energy, so counts and shares are approximate.", "A shell's centre is the mean energy of the middle 80% of its filled states, over all its element's atoms, and its marks are the means around their 10% and 90% points. Its count includes its share of the bonds, so a formally empty shell has one too.", "Energies are from the Fermi level, and states are counted down to −12 eV, or −17 for Si 3p. A shell may have gaps between its marks, so its centre is a mean and needn't be a level. Weight in a distant band can pull a mark far out, and the centre too.", "Densities of states are of both spins, and are converged to about 5%, except beside narrow peaks and in dips. Those at the Fermi level are averaged over about 0.1 eV, so beside a steep edge they take in its tail.", "The rest of the states lies in shells that aren't named, such as most elements' outer s, or in no orbital, as between the atoms. Most metals' empty p shells aren't projected on, so their neighbours' counts and shares take in part of that weight.", "The empty d shell of Sr is projected on for the shares, and not for the counts.", "The d shell of Sr is wide enough to take in part of the neighbours' states, so its weight at the Fermi level can be too high."], "structure": {"cell": {"a": 11.826, "b": 4.261, "c": 15.15, "beta": 110.39}, "sites": [["Sr", "4i", 0.0237, 0, 0.3863], ["Sr", "4i", 0.1022, 0, 0.9203], ["Sr", "4i", 0.2451, 0, 0.2323], ["Cu", "4i", 0.293, 0, 0.4654], ["Cu", "4i", 0.4155, 0, 0.9217], ["Cu", "4i", 0.4388, 0, 0.7609], ["Si", "4i", 0.2558, 0, 0.6119]], "relaxed_in": "r²SCAN", "starting_structure": "a calculated one from the Alexandria database"}, "values": {"filled_shells": {"Cu 3d": {"electrons_per_atom": 9.8, "centre_eV": -3.1, "lower_mark_eV": -3.8, "upper_mark_eV": -2.4}, "Si 3p": {"electrons_per_atom": 3.9, "centre_eV": -2.57, "lower_mark_eV": -4.8, "upper_mark_eV": -0.5}}, "states_at_the_fermi_level_per_eV_per_atom": 0.46, "mean_states_per_eV_per_atom_in_ranges_from_the_fermi_level": {"−1.5 to 0 eV": 0.45, "−0.3 to 0 eV": 0.45, "0 to 0.3 eV": 0.61, "0 to 1.5 eV": 0.69}, "shares_at_the_fermi_level_percent": {"Sr 4d": 48, "Si 3p": 14, "Cu 3d": 7, "the rest": 31}, "states_at_the_fermi_level_per_eV_per_atom_of_its_element": {"Sr 4d": 0.52, "Cu 3d": 0.072, "Si 3p": 0.44}}, "ground_state": {"method": "r²SCAN", "program": "our DFT code", "energy_above_hull_meV_per_atom": 72, "magnetic_order": "none"}, "notes_on_the_results": {"notes": ["Within 1.5 eV of the Fermi level the density of states, per eV and atom and averaged over about 0.1 eV, is highest (0.83) at +1.40 eV. Within 1.5 eV of the Fermi level it is lowest (0.37) at −0.85 eV."]}, "run_times": {"this_property": ["Our DFT code, r²SCAN single point with density of states, 2 runs (14 atoms, 9×9×9 k-mesh, 17×17×17 k-mesh for the density of states): 4.0 to 9.7 min each on 16 vCPUs.", "Of these, the runs added for the analysis of the shells (methods run: r²SCAN) used 2.6 vCPU-hours.", "Of these, the runs added for the analysis of the Fermi level (methods run: r²SCAN) used 64 vCPU-minutes.", "A calculation may also rest on runs that weren't added for it."]}}